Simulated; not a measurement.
{"formula": "Rb2Tl4O7", "space_group": "P-31m", "property": "band gap", "method": {"name": "HSE06, without phonons or spin–orbit coupling, but for the values that name the coupling", "program": "dft", "known_error": "In our tests on 150 semiconductors to which it gave 1 to 4 eV, HSE06 missed the measured gap by 0.3 eV on average, and was up to about 1 eV too narrow in ionic ones."}, "notes": ["The change that spin–orbit coupling makes to the gap is from HSE06 made self-consistent with it."], "structure": {"cell": {"a": 5.871, "c": 7.504}, "sites": [["Rb", "2c", "1/3", "2/3", 0], ["Tl", "2d", "1/3", "2/3", 0.5], ["Tl", "2e", 0, 0, 0.2813], ["O", "1a", 0, 0, 0], ["O", "6k", 0.3638, 0, 0.3267]], "relaxed_in": "r²SCAN", "starting_structure": "a calculated one, made by putting other elements into a structure from the Materials Project or the Crystallography Open Database and relaxing it with the learned potential PET-OMat"}, "values": {"band_gap_eV": 1.15, "gap_type": "indirect", "valence_top_at": "A", "conduction_bottom_at": "Γ", "least_direct_gap_eV": 1.19, "least_direct_gap_at": "Γ", "band_gap_with_spin_orbit_eV": 1.11, "least_direct_gap_with_spin_orbit_eV": 1.15}, "ground_state": {"method": "r²SCAN", "program": "dft", "energy_above_hull_meV_per_atom": 20, "band_gap_eV": 0.41, "band_gap_with_spin_orbit_eV": 0.36, "magnetic_order": "none"}, "notes_on_the_results": {"notes": ["The coupling changes the ground state's gap by at most a third, and on average narrows its direct gaps by under a third of the least one, so the bands are taken not to be inverted by it."]}, "run_times": {"this_property": ["HSE06 single point with band energies, 2 runs (13 atoms): 16 s (81 k-points, bands at 4 k-points) and 23 s (4×4×4 k-mesh, bands at 1 k-point) on 16 vCPUs.", "HSE06+SOC single point (13 atoms, 4×4×4 k-mesh): 65 s on 16 vCPUs (AMD EPYC).", "Together these used 28 vCPU-minutes."]}}